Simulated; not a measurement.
{"material": "P2₁/c MoO₂(100) on Cmcm HfGe₂(001)", "family": "joints between two conductors", "design": {"substrate": "HfGe2", "film": "MoO2", "fit": 1}, "method": "One abrupt interface between two stoichiometric slabs in vacuum, at 0 K, with the film strained to the substrate. Each crystal was relaxed beforehand in r²SCAN+rVV10 in VASP. The learned potential PET-MAD ranked its faces and endings, and with D3 chose the arrangement, and but for a ferromagnet set the film's thinning and inner displacements and each slab's far face, which DFT holds as they are. r²SCAN+rVV10 in our DFT code (PAW, 480 eV, dipole correction) relaxed up to 6 Å on each side of the interface, and the same atoms of each slab alone, for up to three pairs of endings. The values are those of the pair with the highest work of separation less what its two cuts cost in the potential.", "check_against_measurements": {"summary": "The works were compared with published values for 30 pairs. The 6 pairs of solid elements, whose values rest on estimated surface energies, were 0.27 J/m² off (root mean square), but the 24 of a metal on a carbide, nitride or boride, mostly measured as liquid drops and then raised by 28% (the median by which the solid metals' calculated surface energies exceed their liquids' measured surface tensions), were 1.3 J/m² too high on average, and their differences hardly beat predicting none (1.15 against 1.26 J/m²). The work functions of 41 faces, nearly all of elements, were 0.31 eV off, and 0.11 eV too low on average. Works between other compounds, and the distance, are unchecked. About a fifth of the library was added after this comparison: most of its magnets, ordered alloys and semimetals, every crystal of over 24 atoms, and those with Pr, Nd or a noble gas.", "properties": {"work of separation": {"bar": "missed, with an error in a change of 1.18 J/m², against a bar of 0.45 and 1.44 for predicting no change", "least_change_taken_as_resolved": "1.45 J/m²"}, "contact potential": {"bar": "missed, with an error in a change of 0.41 eV, against a bar of 0.30 and 0.82 for predicting no change", "least_change_taken_as_resolved": "0.45 eV"}}}, "warnings": ["Nothing tests whether the two crystals would react, or whether this interface could be grown. Other faces, endings or oxygen contents can give very different values."], "substrate": {"formula": "HfGe2", "space_group": "Cmcm", "lattice_lengths_A": [3.78, 14.938, 3.733], "face": "(001)", "cells_in_the_ending": 1, "outer_planes_before_relaxing": "HfGe₂, HfGe₂ at 1.9 Å", "bare_work_function_eV": 4.36}, "film": {"formula": "MoO2", "space_group": "P2_1/c", "lattice_lengths_A": [5.534, 4.865, 5.636], "face": "(100)", "cells_in_the_ending": 1, "outer_planes_before_relaxing": "O₂, Mo₂ at 0.8 Å, O₂ at 1.3 Å, O₂ at 2.4 Å", "bare_work_function_eV": 4.33}, "fit": "3 cells of MoO₂(100) on 3 of HfGe₂(001), with [011] along [1-10], in 84.7 Å² and 171 atoms; the film is strained by +5.0% and −1.9% in the plane and −1.1% along its normal", "values": {"work_of_separation_J_per_m2": 1.59, "shortest_distance_across_A": 1.91, "contact_potential_eV": -0.03}, "standard_errors": {}, "definitions": {"work_of_separation_J_per_m2": "The energy to part the interface into two relaxed slabs, with the film still strained.", "shortest_distance_across_A": "The shortest distance between an atom of the substrate and one of the film.", "contact_potential_eV": "The film's work function less the substrate's, on the bare faces that join."}, "search": ["the learned potential PET-MAD, with D3's dispersion, relaxed 32 placings, and has a work of separation of 1.78 J/m² for this one", "HfGe₂ ends, before relaxing and in one cell of its face, in HfGe₂, HfGe₂ at 1.9 Å", "MoO₂ ends, before relaxing and in one cell of its face, in O₂, Mo₂ at 0.8 Å, O₂ at 1.3 Å, O₂ at 2.4 Å"], "other_endings": [], "bonding": "shortest distance across 1.91 Å (O–Ge, the film's atom first); contacts within 1.17 times their covalent radii and 0.7 Å of both atoms' shortest: O–Ge 2.4 per nm² at 1.91–1.96 Å, O–Hf 7.1 per nm² at 2.01–2.37 Å, Mo–Ge 4.7 per nm² at 2.64–2.84 Å", "structure": {"cell_A": [[-1.89, 7.469, 0.0], [-11.339, 0.0, 0.0], [0.0, 0.0, 40.32]], "symbols": "Hf Ge Ge Hf Ge Ge Hf Ge Ge Hf Ge Ge Hf Ge Ge Hf Ge Ge Hf Ge Ge Hf Ge Ge Hf Ge Ge Hf Ge Ge Hf Ge Ge Hf Ge Ge Hf Ge Ge Hf Ge Ge Hf Ge Ge Hf Ge Ge Hf Ge Ge Hf Ge Ge Hf Ge Ge Hf Ge Ge Hf Ge Ge O O Mo Mo O O O O Mo Mo O O O O Mo Mo O O O O Mo Mo O O O O Mo Mo O O O O Mo Mo O O O O Mo Mo O O O O Mo Mo O O O O Mo Mo O O O O Mo Mo O O O O Mo Mo O O O O Mo Mo O O O O Mo Mo O O O O Mo Mo O O O O Mo Mo O O O O Mo Mo O O O O Mo Mo O O O O Mo Mo O O", "substrate_atoms": 63, "positions_from_the_learned_potential_A": [[-3.78, 1.53, 7.36], [-3.78, 6.94, 7.01], [-5.66, 3.71, 7.13], [-5.67, 5.94, 8.97], [-5.67, 0.82, 9.14], [-3.77, 3.78, 8.92], [-3.78, 1.62, 10.96], [-3.78, 6.53, 10.94], [-5.67, 3.76, 10.91], [-5.67, 5.89, 12.81], [-5.67, 0.88, 12.81], [-3.78, 3.74, 12.81], [-3.83, 1.59, 14.67], [-3.77, 6.62, 14.66], [-5.65, 3.73, 14.67], [-5.61, 5.89, 16.48], [-5.71, 0.86, 16.77], [-3.76, 3.74, 16.73], [-3.89, 1.74, 18.73], [-3.9, 6.85, 18.58], [-6.11, 3.83, 18.34], [-11.34, 1.53, 7.36], [-11.33, 6.94, 7.01], [-1.88, 3.71, 7.13], [-1.89, 5.94, 8.97], [-1.89, 0.82, 9.14], [-11.33, 3.78, 8.92], [-11.34, 1.62, 10.96], [-11.34, 6.53, 10.94], [-1.89, 3.76, 10.91], [-1.89, 5.89, 12.81], [-1.89, 0.88, 12.81], [-11.34, 3.74, 12.81], [-11.33, 1.59, 14.69], [-11.35, 6.62, 14.7], [-1.89, 3.75, 14.74], [-1.93, 5.96, 16.53], [-2.0, 0.94, 16.49], [-11.32, 3.76, 16.71], [-11.39, 1.46, 18.25], [-11.48, 6.57, 18.51], [-1.82, 3.85, 18.45], [-7.56, 1.53, 7.36], [-7.55, 6.94, 7.01], [-9.44, 3.71, 7.13], [-9.45, 5.94, 8.97], [-9.45, 0.82, 9.14], [-7.55, 3.78, 8.92], [-7.56, 1.62, 10.96], [-7.56, 6.53, 10.94], [-9.45, 3.76, 10.91], [-9.45, 5.89, 12.81], [-9.45, 0.88, 12.81], [-7.56, 3.74, 12.81], [-7.53, 1.52, 14.64], [-7.55, 6.63, 14.71], [-9.49, 3.72, 14.65], [-9.43, 5.86, 16.54], [-9.25, 0.85, 16.67], [-7.56, 3.69, 16.34], [-7.35, 1.21, 19.14], [-7.41, 6.25, 18.47], [-9.26, 3.69, 18.58], [-7.44, 3.7, 33.22], [-8.48, 1.09, 33.31], [-7.58, 5.58, 32.55], [-6.91, 2.04, 32.57], [-5.11, 2.79, 32.15], [-6.08, 0.11, 32.13], [-7.91, 2.11, 30.95], [-6.97, 4.8, 30.93], [-7.26, 6.78, 30.42], [-6.18, 2.96, 30.41], [-5.41, 1.28, 29.73], [-4.64, 4.06, 29.68], [-8.88, 1.33, 28.61], [-7.09, 3.51, 28.66], [-8.93, 3.32, 27.88], [-5.53, 4.61, 27.87], [-6.37, 0.5, 27.33], [-4.77, 2.78, 27.34], [-6.64, 4.71, 26.24], [-8.23, 2.42, 26.24], [-4.08, 1.88, 25.69], [-7.47, 0.59, 25.7], [-4.14, 3.86, 24.97], [-5.91, 1.69, 24.89], [-7.62, 3.87, 23.8], [-8.35, 1.14, 23.89], [-7.66, 5.84, 23.18], [-6.77, 2.13, 23.08], [-5.04, 2.98, 22.59], [-6.01, 0.35, 22.63], [-7.75, 2.19, 21.13], [-6.86, 4.99, 21.43], [-7.22, 6.91, 21.01], [-6.07, 3.28, 20.95], [-5.43, 1.36, 20.12], [-4.21, 3.51, 20.0], [-3.03, 1.21, 33.22], [-5.96, 6.07, 33.31], [-3.17, 3.09, 32.55], [-4.39, 7.02, 32.57], [-0.7, 0.3, 32.15], [-3.56, 5.09, 32.13], [-5.39, 7.09, 30.95], [-2.56, 2.31, 30.93], [-2.85, 4.29, 30.42], [-1.77, 0.47, 30.41], [-2.89, 6.26, 29.73], [-11.57, 1.57, 29.68], [-6.36, 6.31, 28.61], [-2.68, 1.02, 28.66], [-4.52, 0.83, 27.88], [-1.12, 2.12, 27.87], [-3.85, 5.48, 27.33], [-0.36, 0.29, 27.34], [-2.23, 2.22, 26.24], [-5.71, 7.4, 26.24], [-12.9, 6.86, 25.69], [-4.95, 5.57, 25.7], [-11.07, 1.4, 24.99], [-3.38, 6.63, 24.92], [-3.16, 1.38, 23.87], [-5.83, 6.07, 23.89], [-3.2, 3.34, 23.18], [-4.26, 7.13, 23.14], [-0.7, 0.57, 22.62], [-3.53, 5.3, 22.61], [-5.4, 7.32, 21.48], [-2.39, 2.49, 21.57], [-2.8, 4.42, 21.0], [-1.81, 0.68, 20.93], [-3.19, 6.26, 20.3], [-11.45, 1.64, 20.24], [-11.85, 6.19, 33.22], [-1.55, 3.58, 33.31], [-10.1, 0.6, 32.55], [-11.32, 4.53, 32.57], [-9.52, 5.28, 32.15], [-10.49, 2.6, 32.13], [-12.32, 4.6, 30.95], [-11.37, 7.29, 30.93], [-9.78, 1.8, 30.42], [-10.59, 5.45, 30.41], [-9.82, 3.77, 29.73], [-9.05, 6.55, 29.68], [-1.95, 3.82, 28.61], [-11.5, 6.0, 28.66], [-2.0, 5.81, 27.88], [-9.94, 7.1, 27.87], [-10.78, 2.99, 27.33], [-9.17, 5.27, 27.34], [-11.05, 7.2, 26.24], [-1.3, 4.91, 26.24], [-8.49, 4.37, 25.69], [-11.88, 3.08, 25.7], [-8.53, 6.37, 24.97], [-10.32, 4.2, 24.93], [-12.03, 6.47, 23.87], [-1.41, 3.66, 23.92], [-10.21, 1.0, 23.18], [-11.23, 4.8, 23.17], [-9.52, 5.61, 22.61], [-10.46, 2.98, 22.64], [-12.32, 4.92, 21.46], [-9.53, 0.18, 21.52], [-9.76, 2.16, 21.05], [-10.66, 5.9, 21.02], [-9.86, 4.13, 20.32], [-9.17, 7.08, 20.38]], "relaxed_positions_A": [[-3.78, 1.53, 7.36], [-3.78, 6.94, 7.01], [-5.66, 3.71, 7.13], [-5.67, 5.94, 8.97], [-5.67, 0.82, 9.14], [-3.77, 3.78, 8.92], [-3.78, 1.62, 10.96], [-3.78, 6.53, 10.94], [-5.67, 3.76, 10.91], [-5.67, 5.89, 12.81], [-5.67, 0.88, 12.81], [-3.78, 3.74, 12.81], [-3.84, 1.57, 14.67], [-3.77, 6.62, 14.68], [-5.64, 3.72, 14.68], [-5.63, 5.88, 16.49], [-5.71, 0.83, 16.77], [-3.81, 3.75, 16.73], [-3.96, 1.76, 18.67], [-3.89, 6.88, 18.58], [-6.16, 3.77, 18.33], [-11.34, 1.53, 7.36], [-11.33, 6.94, 7.01], [-1.88, 3.71, 7.13], [-1.89, 5.94, 8.97], [-1.89, 0.82, 9.14], [-11.33, 3.78, 8.92], [-11.34, 1.62, 10.96], [-11.34, 6.53, 10.94], [-1.89, 3.76, 10.91], [-1.89, 5.89, 12.81], [-1.89, 0.88, 12.81], [-11.34, 3.74, 12.81], [-11.33, 1.57, 14.71], [-11.34, 6.61, 14.7], [-1.9, 3.73, 14.74], [-1.92, 5.94, 16.56], [-2.01, 0.98, 16.51], [-11.35, 3.76, 16.66], [-11.4, 1.47, 18.27], [-11.46, 6.65, 18.49], [-1.85, 3.8, 18.43], [-7.56, 1.53, 7.36], [-7.55, 6.94, 7.01], [-9.44, 3.71, 7.13], [-9.45, 5.94, 8.97], [-9.45, 0.82, 9.14], [-7.55, 3.78, 8.92], [-7.56, 1.62, 10.96], [-7.56, 6.53, 10.94], [-9.45, 3.76, 10.91], [-9.45, 5.89, 12.81], [-9.45, 0.88, 12.81], [-7.56, 3.74, 12.81], [-7.53, 1.53, 14.65], [-7.55, 6.61, 14.7], [-9.49, 3.71, 14.66], [-9.41, 5.87, 16.59], [-9.3, 0.85, 16.64], [-7.58, 3.7, 16.35], [-7.38, 1.13, 19.11], [-7.36, 6.22, 18.5], [-9.31, 3.71, 18.57], [-7.4, 3.72, 33.22], [-8.44, 1.11, 33.31], [-7.54, 5.6, 32.54], [-6.88, 2.06, 32.57], [-5.07, 2.8, 32.15], [-6.04, 0.13, 32.13], [-7.87, 2.12, 30.95], [-6.93, 4.81, 30.93], [-7.22, 6.8, 30.42], [-6.14, 2.97, 30.41], [-5.37, 1.29, 29.73], [-4.6, 4.07, 29.67], [-8.84, 1.34, 28.61], [-7.06, 3.53, 28.66], [-8.89, 3.34, 27.88], [-5.5, 4.63, 27.87], [-6.33, 0.52, 27.33], [-4.73, 2.8, 27.34], [-6.61, 4.73, 26.24], [-8.2, 2.44, 26.24], [-4.04, 1.89, 25.69], [-7.43, 0.61, 25.7], [-4.09, 3.88, 24.99], [-5.87, 1.71, 24.92], [-7.6, 3.9, 23.81], [-8.31, 1.16, 23.88], [-7.63, 5.86, 23.18], [-6.73, 2.15, 23.09], [-5.03, 3.03, 22.61], [-5.97, 0.38, 22.65], [-7.77, 2.21, 21.18], [-6.85, 4.99, 21.47], [-7.17, 6.93, 21.03], [-6.08, 3.27, 20.98], [-5.45, 1.37, 20.15], [-4.23, 3.56, 20.05], [-2.99, 1.23, 33.22], [-5.92, 6.09, 33.31], [-3.13, 3.11, 32.54], [-4.36, 7.04, 32.57], [-0.66, 0.31, 32.15], [-3.53, 5.11, 32.13], [-5.35, 7.1, 30.95], [-2.52, 2.32, 30.93], [-2.81, 4.31, 30.42], [-1.73, 0.48, 30.41], [-2.85, 6.27, 29.73], [-11.53, 1.58, 29.67], [-6.32, 6.32, 28.61], [-2.65, 1.04, 28.66], [-4.48, 0.85, 27.88], [-1.09, 2.14, 27.87], [-3.81, 5.49, 27.33], [-0.32, 0.31, 27.34], [-2.2, 2.24, 26.24], [-5.68, 7.42, 26.24], [-12.86, 6.87, 25.69], [-4.91, 5.58, 25.7], [-11.03, 1.41, 25.01], [-3.34, 6.66, 24.95], [-3.14, 1.42, 23.87], [-5.8, 6.1, 23.89], [-3.19, 3.38, 23.18], [-4.24, 7.18, 23.17], [-0.65, 0.59, 22.65], [-3.5, 5.32, 22.64], [-5.37, 7.32, 21.51], [-2.37, 2.5, 21.54], [-2.8, 4.46, 21.02], [-1.76, 0.71, 21.03], [-3.19, 6.3, 20.31], [-11.42, 1.6, 20.28], [-11.81, 6.21, 33.22], [-1.51, 3.6, 33.31], [-10.06, 0.62, 32.54], [-11.28, 4.55, 32.57], [-9.48, 5.29, 32.15], [-10.45, 2.62, 32.13], [-12.28, 4.61, 30.95], [-11.34, 7.3, 30.93], [-9.74, 1.82, 30.42], [-10.55, 5.46, 30.41], [-9.78, 3.78, 29.73], [-9.01, 6.56, 29.67], [-1.91, 3.83, 28.61], [-11.47, 6.02, 28.66], [-1.96, 5.83, 27.88], [-9.91, 7.11, 27.87], [-10.74, 3.0, 27.33], [-9.14, 5.29, 27.34], [-11.02, 7.22, 26.24], [-1.27, 4.93, 26.24], [-8.45, 4.38, 25.69], [-11.84, 3.09, 25.7], [-8.5, 6.37, 24.98], [-10.29, 4.22, 24.95], [-11.99, 6.48, 23.87], [-1.38, 3.66, 23.9], [-10.17, 1.0, 23.2], [-11.21, 4.81, 23.17], [-9.5, 5.64, 22.63], [-10.42, 2.98, 22.68], [-12.33, 4.95, 21.49], [-9.5, 0.16, 21.54], [-9.76, 2.16, 21.09], [-10.64, 5.89, 21.04], [-9.88, 4.11, 20.35], [-9.12, 7.05, 20.42]], "largest_force_eV_per_A": 0.015}, "run_times": ["structure search with the learned potential PET-MAD and D3 (171 atoms): 291 s on 16 vCPUs (AMD EPYC).", "r²SCAN+rVV10 relaxation of a slab in our DFT code, 3 runs (63 to 171 atoms): 85 to 620 s each on 16 vCPUs (AMD EPYC).", "r²SCAN+rVV10 single point of a slab in our DFT code (171 atoms): 278 s on 60 vCPUs (AMD EPYC).", "r²SCAN+rVV10 single point of a slab in our DFT code, 2 runs (63 to 108 atoms): 50 to 86 s each on 16 vCPUs (AMD EPYC)."]}